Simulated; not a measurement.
{"formula": "Sr3GeO5", "space_group": "P-43m", "property": "elastic stiffness", "method": {"name": "r²SCAN, from the stresses under strains of about 1% with the atoms relaxed, at 0 K", "program": "dft", "known_error": "In our tests of r²SCAN on semiconductors and insulators without moments, the bulk modulus was typically 6% from the measured one (167 crystals), and the shear modulus 4%, mostly too high (57)."}, "notes": ["The constants are the independent ones, in Voigt's notation.", "The first three moduli are a polycrystal's, as Hill's means of Reuss's and Voigt's bounds, and they give the sound speeds and the Debye temperature. The hydrostatic bulk modulus is a single crystal's, in the limit of zero pressure. The minimum conductivity is Cahill's estimate of what vibrations alone would carry in the same solid fully disordered, at high temperature, and isn't the crystal's.", "An elastically stable crystal can still have unstable vibrations.", "The remaining notes are on the crystal's structure and ground state.", "The gap in r²SCAN is typically 20 to 30% too narrow, by our tests."], "caution": "The crystal's structure or ground state is in some doubt; see the notes after the results.", "values": {"bulk_modulus_GPa": 90.1, "shear_modulus_GPa": 34.2, "young_modulus_GPa": 91.0, "poisson_ratio": 0.33, "elastically_stable": true, "elastic_constants_GPa": {"C11": 117, "C12": 76.6, "C44": 48.3}, "density_g_per_cm3": 4.63, "hydrostatic_bulk_modulus_GPa": 90.1, "bulk_modulus_bounds_GPa": [90.1, 90.1], "shear_modulus_bounds_GPa": [31.2, 37.1], "universal_anisotropy_index": 0.94, "bulk_over_shear_modulus": 2.64, "young_moduli_along_x_y_z_GPa": [56.8, 56.8, 56.8], "linear_compressibilities_along_x_y_z_per_TPa": [3.7, 3.7, 3.7], "longitudinal_sound_speed_km_per_s": 5.42, "transverse_sound_speed_km_per_s": 2.72, "mean_sound_speed_km_per_s": 3.05, "debye_temperature_K": 356, "minimum_lattice_thermal_conductivity_W_per_m_K": 0.93}, "structure": {"cell": {"a": 5.303}, "sites": [["Sr", "3c", 0, 0.5, 0.5], ["Ge", "1a", 0, 0, 0], ["O", "1b", 0.5, 0.5, 0.5], ["O", "4e", 0.1909, 0.1909, 0.1909]], "relaxed_in": "r²SCAN", "starting_structure": "a calculated one from the Open Quantum Materials Database"}, "ground_state": {"method": "r²SCAN", "program": "dft", "energy_above_hull_meV_per_atom": 74, "magnetic_order": "none"}, "notes_on_the_results": {"notes": ["The remaining notes are on the crystal's structure and ground state.", "Another structure of this formula, one from the Materials Project in space group P4/ncc, lies 68 meV per atom below the crystal."]}, "run_times": {"this_property": ["r²SCAN relaxation in a fixed cell for the elastic constants, 3 runs (9 atoms, 128 k-points): from 8 s (1 step) to 28 s (5 steps) on 4 vCPUs (AMD EPYC), summing to 62 s."]}}